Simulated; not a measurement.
{"formula": "InTaO4", "space_group": "Pbcn", "property": "effective masses", "method": {"name": "r²SCAN without spin–orbit coupling or phonons, as the bare bands' conductivity masses, averaged over each edge's carriers at 300 K", "program": "The DFT code and BoltzTraP2 26.3.1", "known_error": "In our tests against HSE06 with spin–orbit coupling, r²SCAN's mean masses were 8% off for the electrons of 12 semiconductors and 13% off for the holes of nine, which were mostly too light."}, "notes": ["A carrier's mass is the harmonic mean over directions.", "The distance to the next band is the least at one k-point, among the states within 0.1 eV of the edge.", "Coordinates of k are in the reciprocal axes of the conventional cell.", "The remaining notes are on the crystal's structure and ground state.", "In a wide-gap oxide of Ti, V, Nb, Ta, Mo or W, the gap in r²SCAN is typically 0 to 15% below the measured edge of absorption, by our tests."], "caution": "The crystal's structure or ground state is in some doubt; see the notes after the results.", "values": {"electron_mass_mₑ": 1.2, "electron_masses_by_direction_mₑ": {"along b": 0.87, "along c": 1.3, "along a": 1.5}, "electron_density_of_states_mass_mₑ": 1.1, "effective_density_of_conduction_states_at_300_K_per_cm3": 3.1e+19, "conduction_bottom_at": "Γ", "distance_to_the_next_conduction_band_eV": 0.33, "hole_mass_mₑ": 2.7, "hole_masses_by_direction_mₑ": {"along a": 1.6, "along c": 2.7, "along b": 7.6}, "hole_density_of_states_mass_mₑ": 4.9, "effective_density_of_valence_states_at_300_K_per_cm3": 2.7e+20, "valence_top_at": "near k = (0.32, 0, 0)", "distance_to_the_next_valence_band_eV": 0.0}, "structure": {"cell": {"a": 4.559, "b": 12.374, "c": 5.072}, "sites": [["In", "4c", 0, 0.0704, 0.25], ["Ta", "4c", 0, 0.3246, 0.25], ["O", "8d", 0.2377, 0.1995, 0.0624], ["O", "8d", 0.2438, 0.4335, 0.097]], "relaxed_in": "r²SCAN", "starting_structure": "a guess, made by putting other elements into another crystal's structure, and relaxing or resizing it with learned potentials"}, "ground_state": {"method": "r²SCAN", "program": "dft", "energy_above_hull_meV_per_atom": 100, "magnetic_order": "none"}, "notes_on_the_results": {"notes": ["The remaining notes are on the crystal's structure and ground state.", "The crystal lies 100 meV per atom above another structure of this formula, a measured one (COD 4329321) in space group P2/c."]}, "run_times": {"this_property": ["r²SCAN single point with band energies, 6 runs (24 atoms, 32 k-points): from 8 s (bands at 46 k-points) to 26 s (bands at 320 k-points) on 16 vCPUs (AMD EPYC), summing to 1.8 min.", "r²SCAN single point with band energies (24 atoms, 32 k-points, bands at 1 k-point): 11 s on 4 vCPUs (AMD EPYC).", "BoltzTraP2, band interpolation and Boltzmann transport (24 atoms, 12 bands, 675 irreducible k-points): 34 s on 4 vCPUs (AMD EPYC).", "Together these used 32 vCPU-minutes."]}}